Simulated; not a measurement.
{"formula": "CsMnP", "space_group": "P4/nmm", "property": "a calculation that gave no result", "of": {"calculation": "spin-polarised G₀W₀", "settings": {"start": "r²SCAN"}}, "method": {"name": "spin-polarised G₀W₀, for the crystal as relaxed in r²SCAN+rVV10", "program": "VASP 6.6.1"}, "notes": ["The remaining notes are on the crystal's structure and ground state.", "Without a U, the gap in r²SCAN+rVV10 of a compound with moments on an open d shell can be several times too narrow.", "r²SCAN+rVV10 can choose the wrong magnetic order, or give one to a crystal that really has none."], "structure": {"origin_choice": 2, "cell": {"a": 4.222, "c": 8.854}, "sites": [["Cs", "2c", 0.25, 0.25, 0.3483], ["Mn", "2a", 0.75, 0.25, 0], ["P", "2c", 0.25, 0.25, 0.8519]], "relaxed_in": "r²SCAN+rVV10", "starting_structure": "a measured one from the Crystallography Open Database"}, "ground_state": {"method": "r²SCAN+rVV10", "program": "our DFT code", "energy_above_hull_meV_per_atom": 0, "magnetic_order": "antiferromagnetic"}, "notes_on_the_results": {"notes": ["In so large a cell the basis's effect is found with parallel spins, and with those r²SCAN+U left no gap."]}, "run_times": {"this_calculation": ["VASP, ground state for G₀W₀, unfinished, 2 runs (6 atoms, 4 k-points): 42 to 81 s each on 16 vCPUs."]}}